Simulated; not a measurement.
{"material": "amorphous SiO₂/largely crystalline HfO₂ with an oxide layer of 50% Hg and 50% Sc", "family": "dipole layers between amorphous silica and largely crystalline hafnia", "design": {"dopant": "Sc", "codopant": "Hg", "share": 50}, "added_cations_1e14_per_cm2": {"Hg": 3.63, "Sc": 3.63}, "method": "Learned potentials made this structure. NEP89 quenched the two films, and PET-MAD relaxed them, and then, with every mass set to 25 u, melted the middle of the stack at 5000 K, held it at 3200 K for 4.5 ps, cooled it to 1400 K in 9 ps and then to 100 K, and relaxed it. r²SCAN at 500 eV (PAW, Γ point, dipole correction) then relaxed it for up to 12 steps, towards 0.12 eV/Å. Atoms tagged 0 stayed where the potentials put them, and those tagged 2 moved as one body. The undoped stacks' and crystalline oxides' values were calculated beforehand in the DFT code, with the same PAW files. A threshold shift is the vacuum step of a blank, which is the same stack with a layer of HfO₂, less this stack's.", "check_against_measurements": "This method missed its check: for six elements, differences between mean shifts were 0.32 V off, where 0.25 was allowed and predicting no change gives 0.44. That supports a large change's direction, and not its size. The other quantities are unchecked. No measured shift was compared for Hg. Measured with Sc alone, in other stacks: −0.05 V for a whole film of its oxide, with fixed charge taken out (Adachi et al., ECS Transactions 11(4), 157, 2007).", "limits": "There is no silicon channel, gate metal or fixed charge, and the layer was put at the interface by hand. The potentials have no explicit long-range electrostatics. PET-MAD's energies favour large dipoles more than r²SCAN's do, so it probably exaggerates differences between layers. The slab's free faces can set its gap. The melt's height is fixed by an assumed volume for each oxide, which the added thickness mostly repeats.", "note": "This is one small glass. Its step scatters from glass to glass by 0.6 to 1.2 V, depending on the layer, so only the mean of many is a prediction. A state's shares are as the DFT code divides it among the atoms, and another division would give other shares.", "zero_of_the_shifts": "The blank only adds HfO₂ to HfO₂, which should shift nothing, yet its vacuum step lies 0.26 ± 0.05 V from that of the stack with no layer, for an unknown cause. So the zero of these shifts is unsure by about that much, and those from the blank were mostly more negative than the measured ones.", "r2SCAN": {"vacuum_step_hafnia_less_silica_eV": -0.579, "slab_gap_eV": 2.764, "highest_filled_state_shares": {"O": 0.95, "Si": 0.0, "Hf": 0.05, "Sc": 0.0, "Hg": 0.0}, "lowest_empty_state_shares": {"O": 0.49, "Si": 0.05, "Hf": 0.01, "Sc": 0.01, "Hg": 0.42}, "threshold_shift_V": -0.475, "largest_force_left_eV_per_angstrom": 0.319, "dopants": {"Hg": {"effective_coordination_number": 2.63, "oxygen_bond_angstrom": 2.115, "share_of_its_oxygens_on_Si": 0.46, "share_of_its_oxygens_on_Hf": 0.69}, "Sc": {"effective_coordination_number": 5.06, "oxygen_bond_angstrom": 2.11, "share_of_its_oxygens_on_Si": 0.53, "share_of_its_oxygens_on_Hf": 0.68}}, "Si_O_Si_bridges": 41, "oxygens_on_one_Si": 14, "O_O_bonds": 0}, "structure_from_the_learned_potentials": {"cell_angstrom": [10.5, 10.5, 29.0], "elements": "O Si O O O Si Si Si Si O O Si O O Si O O Si O O O Si O O O O O Si Si Si O O O O O Si O Si O Si O O O Si Si O O O Si Si O O Si O Si O O O O O O Si O O Si O O O O O O Si Hf O O Hf O Hf O Hf O O Hf O Hf O O O O O Hf Hf Hf O O Hf O O O Hf O Hf O Hf O O O O Hf Hf Hf Hf O Hf O O O Hf O O O O O Hf O Hf O O O O Hf O O O O Hf O O O O O Hf O O Sc O Sc O Hg Hg O O Hg Sc O O O O O O Sc Hg", "tags": "000101101000011110101101111000110100010111000001100111101000011001010111222211211122221111112221221122221111221112222112212122111112211121222211111111111111111111", "positions_angstrom": [[9.705, 2.914, 5.575], [5.353, 4.503, 6.986], [2.316, 9.972, 6.1], [5.99, 3.778, 10.959], [0.91, 6.389, 7.916], [8.703, 6.643, 12.65], [4.714, 9.333, 11.682], [0.956, 6.766, 6.316], [0.219, 6.645, 15.051], [6.154, 0.969, 8.181], [7.594, 1.298, 6.013], [10.492, 2.656, 8.725], [0.578, 3.699, 7.63], [5.303, 10.097, 10.387], [4.798, 2.695, 11.239], [1.465, 7.353, 10.188], [2.282, 9.943, 10.265], [9.18, 1.547, 6.352], [3.74, 10.088, 12.718], [6.654, 5.392, 6.606], [1.047, 4.302, 12.148], [2.181, 8.51, 11.029], [1.204, 1.643, 9.103], [10.255, 10.39, 10.563], [8.634, 8.269, 12.821], [5.012, 1.824, 12.577], [3.316, 5.8, 12.537], [7.882, 5.614, 7.612], [3.874, 9.891, 6.636], [2.011, 6.292, 9.101], [7.797, 3.046, 14.661], [6.367, 6.286, 10.226], [5.508, 2.968, 6.469], [2.374, 2.584, 14.7], [10.183, 0.298, 6.002], [0.75, 9.684, 6.565], [4.953, 0.424, 5.934], [7.758, 7.159, 9.932], [9.308, 1.839, 7.95], [2.524, 4.734, 11.617], [7.651, 8.69, 10.415], [3.394, 3.348, 11.748], [0.666, 5.363, 5.493], [6.073, 1.426, 6.616], [3.725, 6.947, 6.799], [9.153, 5.271, 6.767], [5.13, 4.514, 8.607], [2.36, 4.987, 10.0], [0.276, 2.926, 11.726], [10.303, 4.247, 6.309], [4.221, 5.457, 6.341], [10.097, 3.168, 10.249], [0.971, 0.082, 9.53], [8.148, 0.166, 12.368], [6.298, 4.741, 9.689], [3.804, 10.355, 8.2], [9.685, 2.459, 12.867], [2.442, 7.147, 5.863], [4.506, 8.368, 6.562], [0.769, 9.697, 8.198], [0.193, 8.203, 6.099], [7.602, 9.224, 11.972], [6.069, 8.881, 12.482], [7.91, 7.113, 8.262], [4.909, 0.551, 9.15], [1.309, 8.707, 12.366], [7.689, 4.542, 8.833], [4.432, 1.916, 9.886], [3.37, 6.848, 8.395], [3.767, 8.09, 11.243], [8.804, 6.431, 11.009], [9.345, 2.568, 14.483], [0.62, 6.86, 23.068], [0.612, 2.858, 21.5], [0.62, 5.383, 21.684], [4.118, 1.606, 23.081], [9.859, 6.166, 13.675], [2.832, 1.393, 13.254], [2.37, 5.709, 23.5], [0.783, 2.699, 19.185], [6.615, 0.099, 15.773], [6.049, 4.223, 19.623], [5.868, 4.269, 21.974], [5.87, 0.458, 23.507], [0.616, 1.603, 23.08], [7.616, 0.136, 21.686], [10.147, 3.746, 15.216], [2.494, 9.226, 19.842], [0.618, 9.993, 17.346], [0.498, 7.261, 18.618], [1.586, 3.836, 16.093], [3.885, 0.463, 19.423], [7.618, 6.859, 23.071], [4.115, 8.107, 21.493], [0.618, 0.138, 21.679], [8.406, 0.872, 17.017], [2.367, 2.9, 23.455], [7.613, 2.859, 21.495], [9.575, 1.171, 15.292], [0.579, 9.141, 19.065], [5.871, 8.149, 23.448], [7.617, 1.608, 23.079], [4.119, 0.134, 21.692], [2.368, 4.267, 21.979], [2.015, 1.179, 19.637], [3.401, 10.487, 15.247], [0.805, 8.124, 14.998], [9.3, 9.455, 19.9], [5.868, 9.521, 21.976], [9.367, 9.524, 21.965], [5.0, 9.455, 16.252], [4.061, 3.951, 18.906], [6.062, 8.082, 17.544], [4.119, 6.854, 23.076], [2.362, 8.152, 23.446], [9.36, 2.903, 23.457], [7.614, 8.109, 21.486], [9.774, 5.759, 18.301], [3.438, 4.323, 16.942], [9.369, 5.714, 23.498], [4.117, 5.383, 21.685], [8.028, 4.59, 17.615], [9.368, 8.154, 23.436], [6.466, 6.098, 17.844], [4.115, 2.855, 21.495], [2.367, 9.52, 21.971], [6.392, 5.712, 15.922], [1.491, 2.163, 17.265], [2.336, 4.054, 19.833], [5.774, 9.727, 19.868], [7.457, 8.798, 19.215], [9.369, 0.459, 23.496], [5.868, 5.708, 23.499], [9.454, 1.872, 18.599], [3.904, 9.913, 17.765], [7.786, 3.171, 19.175], [2.364, 0.457, 23.499], [4.458, 2.096, 18.594], [7.618, 5.386, 21.683], [0.62, 8.108, 21.482], [5.865, 2.9, 23.45], [9.366, 4.271, 21.98], [1.499, 5.671, 15.221], [4.123, 7.975, 15.087], [8.111, 4.959, 15.374], [7.392, 5.878, 13.291], [10.349, 10.387, 12.492], [1.318, 1.673, 11.895], [6.506, 1.114, 13.945], [3.829, 6.134, 15.952], [9.576, 6.302, 16.212], [0.617, 4.398, 17.827], [3.57, 7.571, 19.273], [2.415, 8.902, 14.135], [8.253, 9.606, 17.641], [8.011, 6.866, 18.915], [9.47, 4.261, 19.821], [7.024, 1.938, 17.872], [4.58, 5.996, 18.573], [1.291, 0.193, 13.976], [1.536, 0.608, 16.065], [5.348, 5.937, 12.87]]}, "structure_after_r2SCAN": {"cell_angstrom": [10.5, 10.5, 29.0], "elements": "O Si O O O Si Si Si Si O O Si O O Si O O Si O O O Si O O O O O Si Si Si O O O O O Si O Si O Si O O O Si Si O O O Si Si O O Si O Si O O O O O O Si O O Si O O O O O O Si Hf O O Hf O Hf O Hf O O Hf O Hf O O O O O Hf Hf Hf O O Hf O O O Hf O Hf O Hf O O O O Hf Hf Hf Hf O Hf O O O Hf O O O O O Hf O Hf O O O O Hf O O O O Hf O O O O O Hf O O Sc O Sc O Hg Hg O O Hg Sc O O O O O O Sc Hg", "tags": "000101101000011110101101111000110100010111000001100111101000011001010111222211211122221111112221221122221111221112222112212122111112211121222211111111111111111111", "positions_angstrom": [[9.705, 2.914, 5.575], [5.353, 4.503, 6.986], [2.316, 9.972, 6.1], [5.935, 3.829, 10.964], [0.91, 6.389, 7.916], [8.655, 6.851, 12.578], [4.635, 9.405, 11.686], [0.956, 6.766, 6.316], [0.087, 6.876, 14.908], [6.154, 0.969, 8.181], [7.594, 1.298, 6.013], [10.492, 2.656, 8.725], [0.578, 3.699, 7.63], [5.272, 10.089, 10.368], [4.763, 2.718, 11.23], [1.47, 7.328, 10.211], [2.245, 9.927, 10.23], [9.18, 1.547, 6.352], [3.57, 10.214, 12.557], [6.654, 5.392, 6.606], [1.018, 4.382, 12.105], [2.138, 8.527, 11.04], [1.204, 1.643, 9.103], [10.212, 10.416, 10.547], [8.603, 8.478, 12.724], [4.977, 1.901, 12.586], [3.32, 5.773, 12.488], [7.882, 5.614, 7.612], [3.874, 9.891, 6.636], [2.011, 6.292, 9.101], [7.523, 3.451, 14.406], [6.329, 6.32, 10.184], [5.508, 2.968, 6.469], [2.259, 2.719, 14.726], [10.183, 0.298, 6.002], [0.75, 9.684, 6.565], [4.953, 0.424, 5.934], [7.689, 7.239, 9.901], [9.308, 1.839, 7.95], [2.504, 4.735, 11.571], [7.535, 8.767, 10.365], [3.306, 3.31, 11.69], [0.666, 5.363, 5.493], [6.073, 1.426, 6.616], [3.725, 6.947, 6.799], [9.153, 5.271, 6.767], [5.13, 4.514, 8.607], [2.367, 4.967, 9.952], [0.169, 3.046, 11.706], [10.303, 4.247, 6.309], [4.221, 5.457, 6.341], [10.071, 3.24, 10.19], [0.94, 0.087, 9.532], [8.064, 0.341, 12.232], [6.293, 4.762, 9.688], [3.804, 10.355, 8.2], [9.462, 2.798, 12.757], [2.442, 7.147, 5.863], [4.506, 8.368, 6.562], [0.769, 9.697, 8.198], [0.193, 8.203, 6.099], [7.508, 9.39, 11.899], [6.005, 9.008, 12.486], [7.91, 7.113, 8.262], [4.909, 0.551, 9.15], [1.214, 8.772, 12.337], [7.689, 4.542, 8.833], [4.443, 1.925, 9.872], [3.37, 6.848, 8.395], [3.724, 8.111, 11.298], [8.748, 6.549, 10.966], [9.04, 2.868, 14.34], [0.432, 7.552, 22.84], [0.424, 3.55, 21.272], [0.432, 6.075, 21.456], [3.93, 2.298, 22.852], [9.89, 6.388, 13.476], [2.773, 1.512, 13.271], [2.182, 6.402, 23.272], [0.688, 3.266, 19.124], [6.377, 0.087, 15.617], [5.921, 4.817, 19.353], [5.68, 4.961, 21.746], [5.682, 1.15, 23.278], [0.428, 2.295, 22.852], [7.428, 0.829, 21.458], [9.907, 3.945, 15.165], [2.278, 9.825, 19.602], [0.307, 10.586, 17.311], [0.3, 7.666, 18.408], [1.362, 4.073, 15.951], [3.822, 1.0, 19.2], [7.43, 7.551, 22.843], [3.927, 8.799, 21.264], [0.43, 0.83, 21.45], [8.833, 1.097, 17.081], [2.179, 3.592, 23.226], [7.425, 3.551, 21.266], [9.149, 1.432, 15.083], [0.356, 9.492, 18.964], [5.683, 8.841, 23.22], [7.429, 2.3, 22.85], [3.931, 0.826, 21.463], [2.18, 4.96, 21.75], [2.142, 1.968, 19.616], [3.444, 10.8, 14.952], [0.639, 8.365, 14.988], [9.092, 10.03, 19.675], [5.68, 10.213, 21.748], [9.179, 10.216, 21.736], [4.789, 9.686, 16.159], [3.878, 4.352, 18.821], [5.721, 8.465, 17.63], [3.931, 7.546, 22.847], [2.174, 8.844, 23.217], [9.172, 3.596, 23.228], [7.426, 8.801, 21.257], [9.567, 6.162, 18.08], [3.236, 4.547, 16.859], [9.181, 6.406, 23.27], [3.929, 6.075, 21.457], [7.845, 4.951, 17.455], [9.18, 8.846, 23.207], [6.228, 6.427, 17.846], [3.927, 3.547, 21.267], [2.179, 10.212, 21.742], [6.137, 6.078, 15.914], [1.328, 2.502, 17.223], [2.134, 4.754, 19.652], [5.614, 10.347, 19.629], [7.244, 9.23, 18.997], [9.181, 1.152, 23.268], [5.68, 6.4, 23.271], [9.428, 2.303, 18.762], [3.489, 10.61, 17.432], [7.658, 3.525, 18.952], [2.176, 1.149, 23.271], [4.66, 2.578, 18.515], [7.43, 6.078, 21.455], [0.432, 8.8, 21.254], [5.677, 3.592, 23.221], [9.178, 4.963, 21.751], [1.359, 5.898, 15.08], [3.894, 8.211, 15.035], [7.827, 5.236, 15.33], [7.334, 6.169, 13.289], [10.245, 10.487, 12.494], [1.119, 1.743, 11.959], [6.472, 1.273, 13.978], [3.649, 6.345, 15.86], [9.376, 6.571, 15.998], [0.42, 4.782, 17.645], [3.3, 8.058, 19.104], [2.242, 9.091, 14.074], [8.11, 9.856, 17.398], [7.828, 7.297, 18.732], [9.24, 4.808, 19.629], [7.264, 2.214, 17.565], [4.247, 6.41, 18.438], [1.184, 0.34, 14.035], [1.851, 0.907, 16.192], [5.318, 6.046, 12.817]]}, "run_times": ["melt and quench of 2 cells with the learned potential PET-MAD, 64 runs (162 atoms): 2,800 to 8,957 s each on 4 vCPUs (AMD EPYC, Intel Xeon).", "r²SCAN relaxation, 122 runs (162 atoms): 133 to 1,452 s each on 16 vCPUs (AMD EPYC, Intel Xeon).", "HSE06 single point, 2 runs (162 atoms): 422 to 810 s each on 16 vCPUs (AMD EPYC, Intel Xeon)."]}